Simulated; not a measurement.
{"step": "N2* → 2 N*", "face": "ε-TaN(10-11)", "about": "Part of a network of reactions for the thermal atomic layer deposition of TaN on itself. The slab was cut from the crystal at rev-vdW-DF2's lattice (a = 5.210, c = 2.913 Å), and is 9.2 Å thick, with its lowest 58% of atoms held and N outermost. In rev-vdW-DF2 it had the lowest surface energy of 12 endings with the film's own formula, of 4 low-index faces that aren't polar, each in its smallest cell. In rev-vdW-DF2's tests of this slab with Cl, CO and an adatom, a finer k-mesh than the energies' moved an energy of adsorption by up to 0.02 eV (0.7%), a wider cell (where the site was the same) by 0.006 eV (0.3%), and more held layers by 0.03 eV (1.1%), where the percentages are of those energies' mean size. Vibrations are taken on a rigid slab, so by the reduced mass the stretch of a bond to one of its N, other than H's, can be a quarter or more too low. The film is taken to be this form of the crystal, though it may grow in another, or be amorphous.", "method": "Plane-wave PAW DFT in our DFT code. rev-vdW-DF2 made the structures and vibrations, from starts that learned potentials proposed, and r²SCAN+rVV10, optB88-vdW and RPBE are single points on those structures. optB88-vdW is close kin to rev-vdW-DF2, so their agreement shows little, and RPBE has no dispersion, so it binds large fragments too weakly. A star marks what is adsorbed. Each fragment is alone in its cell on a clean face, where a film that grows is crowded and rough. Energies are electronic, with no zero-point energy unless they say so. The slab is Ta48N48, with its lowest 56 atoms held, in a cell of 1.12 nm² by 22.5 Å, with a dipole correction. Its k-mesh is 2×2 shifted for structures and 3×3 shifted for energies, which are extrapolated from a Gaussian smearing of 0.2 eV. Each energy had a search for lower electronic states. rev-vdW-DF2's also tested for a magnet, and the other methods have spin only where it found one. Wavenumbers are with the slab held still, so by the reduced mass the stretch of a bond to one of its atoms is too low, by up to about half where that atom is much the lighter. Reactants and products are each at their lowest found, and apart, from runs that aren't among those timed here. Free molecules and solids were relaxed in rev-vdW-DF2 too, in cells and meshes of their own, and each method has one cutoff for them and the slab. Atoms count as bonded within 1.22 times the sum of their covalent radii plus 0.1 Å, and hollows of different stacking aren't told apart.", "search": "The learned potential PET-MAD began 18 scans and 40 guesses with the bonds half made, and refined the lowest, which it also tried at 24 other places. Another learned potential climbed from 32 copies of the lowest tops. DFT tried 1 of the lowest paths, and a lower one may exist. Moves between sites and conformers are taken to be faster than the step. One calculator jumped between all these structures, which is the likely cause of any warning on its trajectory's energy.", "known_errors": ["Against 15 barriers of small molecules on Ru, Rh, Ir and NiAl, derived from measurements (three are those of functionals that match molecular beams, one of them RPBE), the mean absolute error was 0.41 eV (46% of the mean size) in rev-vdW-DF2, 0.50 (55%) in r²SCAN+rVV10, 0.35 (39%) in optB88-vdW and 0.16 (18%) in RPBE. On average rev-vdW-DF2 put the 7 from the gas 0.56 eV (77%) too low, the 5 splittings on the surface 0.29 eV (31%) too low and the 3 recombinations 0.28 eV (22%) too high. In rev-vdW-DF2, 29 differences between them of over 0.2 eV (0.87 on average) were 58% off, and 86% had the right sign. So rev-vdW-DF2 missed our pass mark (0.2 eV and 25%, with differences under 50% off and 85% right in sign). RPBE met it. Trends between faces are barely tested. No measured case had a halogen, a precursor or a large ligand, or was on Mo or a silicide.", "A random 162 steps were searched again on PET-MAD alone, about three times as hard and from another seed. In rev-vdW-DF2 its top was over 0.1 eV lower (about 14% of a typical barrier) in 24, and that much higher in 11. Only 10 of the lower ones were converged saddles that lead to the products, and those were at most 0.5 eV lower.", "As a test of the program alone, VASP made r²SCAN+rVV10 single points on the same structures for 1099 steps of smaller fragments without spin. Its barriers differed from our DFT code's by a mean 0.004 eV (0.6% of their mean size), and by at most 0.03."], "outcome": "The top is a saddle that was converged on DFT's forces, with a negative curvature along its mode. DFT relaxations from its two sides gave the structures before and after it. Those could stop at 0.05 eV/Å, so either may be a shelf and no true minimum.", "top_above_the_reactants_eV": {"rev-vdW-DF2": 1.01, "r²SCAN+rVV10": 1.09, "optB88-vdW": 0.95, "RPBE": 1.03, "range": "0.14 eV, 14% of their mean size (0.14 eV without RPBE)"}, "top_above_the_free_molecule_eV": {"rev-vdW-DF2": -0.79, "r²SCAN+rVV10": -0.94, "optB88-vdW": -0.83, "RPBE": 0.1, "range": "1.04 eV, 156% of their mean size (0.15 eV without RPBE)", "signs": "differ, but only by RPBE's"}, "reaction_energy_eV": {"rev-vdW-DF2": -1.3, "r²SCAN+rVV10": -1.34, "optB88-vdW": -1.47, "RPBE": -1.51, "range": "0.21 eV, 15% of their mean size (0.17 eV without RPBE)", "signs": "agree"}, "rates": {"about": "By transition-state theory, at kT/h over the highest in free energy of the top and the two sides, with no tunnelling, diffusion or count of equivalent paths. Where two fragments meet, a constant is per site, and is to be multiplied by both coverages. The adsorbate's atoms vibrate harmonically on a rigid slab, with imaginary modes and those under 50 cm⁻¹ raised to that, which understates the entropy of what is loosely bound.", "°C": [200, 300, 400], "forward": {"rev-vdW-DF2_zero_point_change_to_the_top_eV": -0.05, "rev-vdW-DF2_prefactor_over_the_top_at_300_°C_per_s": "7.5e+12", "log10_rate_constant_per_s": {"rev-vdW-DF2": [2.5, 4.4, 5.7], "r²SCAN+rVV10": [1.7, 3.7, 5.1], "optB88-vdW": [3.2, 4.9, 6.1], "RPBE": [2.4, 4.2, 5.6], "range": [1.5, 1.2, 1.0], "range_without_RPBE": [1.5, 1.2, 1.0]}}, "backward": {"rev-vdW-DF2_zero_point_change_to_the_top_eV": 0.0, "rev-vdW-DF2_prefactor_over_the_top_at_300_°C_per_s": "3.6e+12", "log10_rate_constant_per_s": {"rev-vdW-DF2": [-12.0, -7.7, -4.7], "r²SCAN+rVV10": [-13.4, -8.8, -5.6], "optB88-vdW": [-13.2, -8.7, -5.5], "RPBE": [-14.5, -9.8, -6.4], "range": [2.5, 2.1, 1.7], "range_without_RPBE": [1.4, 1.1, 0.9]}}, "from_the_gas": {"about": "Of an ideal gas that is trapped at every collision, and then either leaves or takes this step, on 15 sites a nm².", "collisions_per_site_and_s_at_10_Pa": [15000.0, 14000.0, 13000.0], "log10_chance_per_collision": {"rev-vdW-DF2": [0.0, 0.0, 0.0], "r²SCAN+rVV10": [0.0, 0.0, 0.0], "optB88-vdW": [0.0, 0.0, 0.0], "RPBE": [-4.8, -4.6, -4.4], "range": [4.8, 4.6, 4.4], "range_without_RPBE": [0.0, 0.0, 0.0]}}}, "in_rev-vdW-DF2": {"apart": {"N2*": "N to 3 Ta (×2)", "N*": "N to 3 Ta"}, "along_the_path": {"before": {"eV_against_the_top_on_the_structures_mesh": -1.0, "parting_N1–N2_Å": 1.36, "bonded": "N to 3 Ta (×2)"}, "top": {"eV_against_the_top_on_the_structures_mesh": 0.0, "parting_N1–N2_Å": 2.07, "bonded": "N to 2 Ta; N to 3 Ta"}, "after": {"eV_against_the_top_on_the_structures_mesh": -0.3, "parting_N1–N2_Å": 2.56, "bonded": "N to 2 Ta; N to 3 Ta"}}, "at_the_top": {"bonds_to_the_slab_Å": {"N1–Ta(s)": [1.96, 1.99], "N2–Ta(s)": [2.04, 2.05, 2.29]}, "bader_charge_e": -2.16, "bader_charges_e": {"N1": -1.05, "N2": -1.11}, "work_function_eV": {"clean": 4.28, "with_it": 4.71}, "d_band_centre_of_the_bonded_atoms_when_clean_eV": 0.9, "largest_move_of_a_slab_atom_Å": 0.19, "wavenumbers_cm-1": "350i 315 360 536 566 617", "structure_Å": "N1 0.00 0.00 0.53; N2 -1.20 -1.66 0.22; Ta(s) 0.59 -1.04 -1.06; Ta(s) -0.70 1.53 -0.48; Ta(s) -2.87 -1.12 -0.84; Ta(s) -0.70 -3.50 -0.48"}}, "notes": ["No barrier was sought between the gas and its adsorbed state."], "run_times": ["a search for a fragment's poses with the learned potential PET-MAD (98 atoms): 209 s on 16 vCPUs (AMD EPYC).", "a search for a step's saddles with the learned potential PET-MAD (98 atoms): 312 s on 16 vCPUs (AMD EPYC).", "rev-vdW-DF2 search for a saddle and its ends in our DFT code, with the learned potential PET-MAD choosing the steps (98 atoms): 636 s on 16 vCPUs (Intel Xeon).", "rev-vdW-DF2 relaxation of a slab in our DFT code (96 atoms): 72 s on 16 vCPUs (AMD EPYC).", "rev-vdW-DF2 single point on a slab in our DFT code, with a search for lower electronic states, 3 runs (96 to 98 atoms): 37 to 544 s each on 16 vCPUs (AMD EPYC).", "r²SCAN+rVV10 single point on a slab in our DFT code, with a search for lower electronic states, 2 runs (96 to 98 atoms): 267 to 498 s each on 16 vCPUs (AMD EPYC, Intel Xeon).", "optB88-vdW single point on a slab in our DFT code, with a search for lower electronic states, 2 runs (96 to 98 atoms): 66 to 72 s each on 16 vCPUs (AMD EPYC).", "RPBE single point on a slab in our DFT code, with a search for lower electronic states, 2 runs (96 to 98 atoms): 85 to 136 s each on 16 vCPUs (AMD EPYC, Intel Xeon).", "searches for saddles and their ends with a learned potential, and not DFT (98 atoms): 22 s on one shared H100.", "rev-vdW-DF2 force constants of an adsorbate by finite differences in our DFT code (98 atoms): 271 s on 16 vCPUs (AMD EPYC)."]}